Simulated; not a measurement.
{"formula": "GaAl3O6", "space_group": "R-3", "property": "core-level binding energy in X-ray photoemission", "of": {"line": "O 1s"}, "method": {"name": "HSE06 without the valence electrons' spin–orbit coupling, with a core electron taken out of one atom in a supercell of 80 atoms, and the valence electrons relaxed (ΔSCF)", "program": "dft", "known_error": "In our tests without moments, this calculation in HSE06 missed 25 measured lines of B to Ti by 0.45 eV on average, mostly on the low side."}, "notes": ["The hole leaves the supercell charged. The DFT code adds 0.71 eV for its periodic images, with the electrons' permittivity of 3.2 to 3.3 that it gives in r²SCAN.", "Counted from the valence band's top, an energy tells as much of that top as of the atom's charge, and a spectrum that is counted from the Fermi level would lie higher.", "The sites of O are numbered as the structure lists them, and a value without a site is the mean over its atoms.", "The energies are the calculation's own, with no measured line to set their scale. In the supercell, the DFT code's search for a lower state of the electrons was off. Satellites, vibrations and surfaces are left out.", "The remaining notes are on the crystal's structure and ground state.", "The gap in r²SCAN is typically 20 to 30% too narrow, by our tests."], "values": {"binding_energy_from_the_valence_band_top_eV": 527.07, "binding_energy_from_the_valence_band_top_by_site_eV": {"O1": 526.97, "O2": 527.18}, "counted_from": "the valence band's top"}, "structure": {"cell": {"a": 4.816, "c": 26.233}, "sites": [["Ga", "6c", 0, 0, 0.0722], ["Al", "6c", 0, 0, 0.1751], ["Al", "6c", 0, 0, 0.3246], ["Al", "6c", 0, 0, 0.4272], ["O", "18f", 0.0011, 0.3114, 0.1259], ["O", "18f", 0.0115, 0.7051, 0.3746]], "relaxed_in": "r²SCAN", "starting_structure": "an ordered model of a disordered alloy, made by putting other elements into a structure from the Materials Project or the Crystallography Open Database and relaxing it with the learned potential PET-OMat"}, "ground_state": {"method": "r²SCAN", "program": "dft", "energy_above_hull_meV_per_atom": 13, "magnetic_order": "none"}, "notes_on_the_results": {"notes": ["The same calculation in plain r²SCAN gives a mean of 528.56 eV. Part of that difference is the core's own, and alike in all of the element's crystals."]}, "run_times": {"this_property": ["HSE06 single point (20 atoms, 36 k-points): 10 s on 16 vCPUs (AMD EPYC).", "r²SCAN DFPT permittivity and Born charges with their ground state (20 atoms, 50 k-points, 50-point k-mesh for the density and further k-points of its own for the field's response): 8 s on 16 vCPUs (AMD EPYC).", "pydefect, image-charge correction: 2 s on 4 vCPUs (AMD EPYC).", "HSE06 ΔSCF core-level binding energy from a ground state and a spin-polarised core-hole run, 2 runs (80 atoms, 9 k-points): 22 to 30 min each on 16 vCPUs (AMD EPYC).", "r²SCAN single point (20 atoms, 36 k-points): 3 s on 4 vCPUs (AMD EPYC).", "r²SCAN ΔSCF core-level binding energy from a ground state and a spin-polarised core-hole run, 2 runs (80 atoms, 9 k-points): 50 to 58 s each on 16 vCPUs (AMD EPYC).", "Together these used 14 vCPU-hours."]}}